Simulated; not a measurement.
{"formula": "YPtAu", "space_group": "Cmcm", "property": "plasma frequency and Fermi velocity", "method": {"name": "r²SCAN", "program": "The DFT code and BoltzTraP2 26.3.1", "known_error": "In our tests on 28 metals, its plasma frequencies missed the measured ones by 13% in the median and were mostly too high, most of all in the magnets Fe and FeSn, at 1.7 and 2.6 times the measured."}, "notes": ["BoltzTraP2 interpolated the bands from 307 irreducible k-points. The sums over the Fermi surface are at 300 K, without spin–orbit coupling. The plasma frequency is Drude's, unscreened. All electrons are taken to have one mean free path λ, which isn't calculated. Correlations that make electrons heavier are left out."], "structure": {"cell": {"a": 3.679, "b": 17.412, "c": 3.883}, "sites": [["Y", "4c", 0, 0.1136, 0.25], ["Pt", "4c", 0, 0.4474, 0.25], ["Au", "4c", 0, 0.2881, 0.25]], "relaxed_in": "r²SCAN", "starting_structure": "a calculated one from the Alexandria database"}, "values": {"plasma_frequency_eV": 4.54, "rms_fermi_velocity_1e5_m_per_s": 5.81, "resistivity_times_mean_free_path_1e-16_ohm_m2": 14.8, "lowest_plasma_frequency_eV": 4.28, "highest_plasma_frequency_eV": 4.73, "resistivity_times_mean_free_path_along_best_axis_1e-16_ohm_m2": 13.5, "resistivity_times_mean_free_path_along_worst_axis_1e-16_ohm_m2": 17.1}, "ground_state": {"method": "r²SCAN", "program": "dft", "energy_above_hull_meV_per_atom": 33, "magnetic_order": "none"}, "notes_on_the_results": {"notes": ["The plasma frequency is 4.73 eV along c, 4.60 along b and 4.28 along a, with a root mean square of 4.54. On their own k-mesh, these sums have 0.48 states per eV and atom at the Fermi level.", "The resistivity times λ is 13.5 × 10⁻¹⁶ Ω m² along b, 14.3 along c and 17.1 along a, with a harmonic mean of 14.8."]}, "run_times": {"this_property": ["r²SCAN single point with band energies (6 atoms, 384 k-points, bands at 125 k-points): 17 s on 4 vCPUs (AMD EPYC).", "r²SCAN single point with band energies, 2 runs (6 atoms, 384 k-points): 9 s (bands at 307 k-points) and 9 s (bands at 320 k-points) on 16 vCPUs (AMD EPYC).", "BoltzTraP2, band interpolation and Boltzmann transport, 2 runs (6 atoms): 5 s (4 bands, 125 irreducible k-points) and 5 s (3 bands, 307 irreducible k-points) on 4 vCPUs (AMD EPYC).", "Together these used 6.6 vCPU-minutes."]}}